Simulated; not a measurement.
{"formula": "BaCuScTe2Se", "space_group": "Cmcm", "property": "point defect", "of": {"defect": "F on Se's site"}, "method": {"name": "r²SCAN+rVV10 supercell at one k-point, searched from several starting structures in PBEsol, corrected for its size, and set against HSE06's band edges", "program": "VASP 6.6.1, with our DFT code for the band edges and the permittivity, and pydefect 0.10.1 for the correction"}, "notes": ["Charges from +1 to −1 were calculated, in a supercell of 48 atoms whose images lie 9.6 Å apart. There, at one mean-value k-point, away from Γ, VASP relaxed eleven defect structures with PBEsol, and then, with r²SCAN+rVV10, the best at each charge that the defect held. A relaxation stops, often at its first step in the second functional, once it is predicted to gain under 4 meV more in the first or 8 meV in the second, and that gain is counted. One that runs out of steps may have up to 50 meV left. The size correction (after Kumagai and Oba) uses a static permittivity of 15 to 25 by axis.", "F₂ is taken as no richer than at 1000 K and 1 bar, and all else is at 0 K.", "Only the nearest neighbours are listed, so longer bonds may be left out.", "The remaining notes are on the crystal's structure and ground state.", "r²SCAN+rVV10 puts Cu's and Ag's filled d levels too high, so such a compound's gap is typically 0.6 to 1.1 eV too narrow, and can close.", "With spin–orbit coupling a gap in r²SCAN+rVV10 is usually too narrow, so it needn't be nearer the real one than the gap without."], "caution": "Some of these results are doubtful; see the notes after them.", "values": {"host_band_gap_eV": 1.01, "stable_charges": [1, 0], "further_charges_may_be_stable": true, "transition_levels": [{"charges": "+1/0", "above_valence_band_eV": 1.0, "below_conduction_band_eV": 0.02, "kind": "shallow donor"}], "formation_energy_with_fermi_level_at_valence_band_top_eV": {"+1": 1.21, "0": 2.21}, "formation_energy_with_fermi_level_in_mid_gap_eV": 1.72, "growth_for_these_energies": {"favours_the_defect": "most", "chemical_potentials_from_elements_at_0_K_eV": {"F": -4.55, "Se": -1.0}, "in_equilibrium_with": ["elemental Cu", "solid BaCuScSe₃ from OQMD", "solid BaCuScTe₃ from OQMD", "solid BaTe from the Materials Project", "solid Ba₃Sc₂F₁₂ (structure by analogy)", "solid BaSc₂Se₄ (structure by analogy)"]}}, "structure": {"cell": {"a": 4.225, "b": 14.522, "c": 10.556}, "sites": [["Ba", "4c", 0, 0.2656, 0.25], ["Cu", "4c", 0, 0.5277, 0.25], ["Sc", "4a", 0, 0, 0], ["Te", "8f", 0, 0.3652, 0.5535], ["Se", "4c", 0, 0.9393, 0.25]], "relaxed_in": "r²SCAN+rVV10", "starting_structure": "a calculated one from the Open Quantum Materials Database"}, "ground_state": {"method": "r²SCAN+rVV10", "program": "our DFT code", "energy_above_hull_meV_per_atom": 4, "magnetic_order": "none"}, "notes_on_the_results": {"notes": ["Aligned by the mean electrostatic potential, HSE06's valence-band top lies 0.36 eV below r²SCAN+rVV10's, and its conduction-band bottom 0.14 eV above r²SCAN+rVV10's, whose gap is 0.51 eV with the supercell's settings. These values leave out spin–orbit coupling, which narrows the ground state's gap by 0.14 eV. Unless it is said below, a deep level stays put while those edges move, so its depth changes by that edge's shift.", "The level (+1/0) is shallow: no deeper state of its electron was found by a search that began in PBEsol, and a hydrogen-like model with a calculated band mass of 0.5 free-electron masses binds it by roughly 0.018 eV.", "At a charge of +1, it has 1 Sc at 2.02 Å and 2 Ba at 2.86 to 2.95 Å, where Se had 2 Cu at 2.47 Å, 2 Sc at 2.78 Å and 2 Ba at 3.29 Å (of which 2 Cu are now 3.47 to 3.52 Å away and 1 Sc is now 4.01 Å away), and lies 0.9 Å off the site, and 2 Cu atoms have moved 0.7 Å away from the defect's site.", "These energies put the crystal 4 meV per atom above its competing phases of other formulas, which is within the functional's error, so it is taken as level with them, which narrows the chemical potentials' range or fixes them.", "At a charge of −1 the extra electrons spread widely from each of the search's usual starting structures that settled in PBEsol, whose conduction band lies too low. So four distorted starting structures were relaxed again at a k-point where that band lies 0.43 eV higher. None gave a settled structure with those electrons localised in the gap. A DX centre isn't ruled out."], "on_the_method": {"known_error": "Twenty donors' levels were 0.15 eV from measured ones on average, but the seven deeper than 0.1 eV were 0.4 off and the worst 1.4; formation energies were 0.5 eV off for Schottky and Frenkel pairs, nearly all in halides, and a like calculation of neutral oxygen vacancies was 0.8 eV off."}}, "run_times": {"this_property": ["Our DFT code, r²SCAN single point, 2 runs (12 atoms): 16 s (48 k-points) and 30 s (144 k-points) on 4 vCPUs (AMD EPYC).", "Our DFT code, r²SCAN single point with band energies (12 atoms, 96 k-points, bands at 99 k-points): 16 s on 16 vCPUs (AMD EPYC).", "Our DFT code, r²SCAN single point with band energies (12 atoms, 96 k-points, bands at 8 k-points): 22 s on 4 vCPUs (AMD EPYC).", "Our DFT code, HSE06 single point with band energies (12 atoms, 81 k-points, bands at 1 k-point): 3.4 min on 16 vCPUs (AMD EPYC).", "Our DFT code, HSE06 single point (12 atoms, 81 k-points): 3.7 min on 16 vCPUs (AMD EPYC).", "Our DFT code, r²SCAN single point with band energies (12 atoms, 81 k-points, bands at 4 k-points): 14 s on 4 vCPUs (Intel Xeon).", "Our DFT code, r²SCAN DFPT Γ-point phonons, permittivity and Born charges with their ground state (12 atoms, 96 k-points, 324-point k-mesh for the density and further k-points of its own for the field's response): 3.1 min on 16 vCPUs (AMD EPYC).", "pydefect, finite-size charge corrections, 9 runs: 2 to 3 s each on 4 vCPUs (AMD EPYC), summing to 24 s.", "Its runs, timed or not, include those on the perfect crystal, and any on an element, but not those behind its hull of competing phases."]}}